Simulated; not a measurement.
{"property": "adsorption energy", "adsorbate": "CF2", "adsorbate_name": "difluorocarbene", "adsorbate_formula": "CF2", "surface": "bare NiAl(110)", "series": ["Adsorption of CFx on bare NiAl(110), changing the number of F", "Adsorption of CF2 on bare silicides and aluminides, changing the compound"], "definition": "The energy of the slab with one adsorbate, less those of the relaxed clean slab and the free adsorbate, so that a negative one means binding. It has no zero-point, thermal or spin–orbit term.", "method": "Plane-wave PAW DFT, with a dipole correction and Gaussian smearing of 0.2 eV, extrapolated to none. r²SCAN+rVV10 relaxed the slabs at a cutoff of 570 eV with a shifted 2×2 mesh, and their energies are single points with a Γ-centred 3×3 mesh. rev-vdW-DF2 and vdW-DF2 each relaxed the lowest structure and its references again, with no search of its own (so a looser form may be lower in it) and with the slab scaled to its own lattice, at 510 eV (570 for vdW-DF2). The free adsorbate is in a box, at Γ with 0.01 eV of smearing. The DFT code's cutoffs are the middle of a smooth edge, and its single points have its search for lower electronic states. The slab's runs have no spin.", "slab": "The slab was cut from the bulk crystal, with 4 atomic layers. The lowest 2 are held at the bulk's places. Its cell has 32 Ni and 32 Al, and one adsorbate on one side, which is 1.08 per nm².", "search": "The learned potential PET-MAD with D3 and another learned potential proposed poses from 208 starts and 24 further moves. DFT took a few steps in 13 trials, and went on to relax 7. The search was for the whole molecule, and didn't look for its reactions, whose products may lie much lower. Starts were put in contact, so a barrier may lie between the gas and a structure here.", "known_errors": "Against 21 measured energies of atoms, CH₃, CO and NO on late transition metals, most at a higher coverage than ours, r²SCAN+rVV10 failed our check. It missed them by 0.55 eV on average (23% of their mean), always binding too strongly, and changes between like cases by 0.14 eV (38%). The other methods' errors in the energies were 20% in rev-vdW-DF2, 8% in vdW-DF2 and 8% in RPBE. For CO and NO alone r²SCAN+rVV10's error was 51%, and it put CO on another site on 4 of 5 metals where it is measured on top. None of those adsorbates had F. Against the RPA on its own structures, on Cu, Ru, Mo and TiN, r²SCAN+rVV10 bound molecules more strongly by 0.42 eV on average (44%, in 38 cases), and atoms and radicals by 0.45 eV (12%, in 17). rev-vdW-DF2 did so by 21% and 13%. In 70 random cases, two searches that were at least as thorough as this one differed by over 0.05 eV in five (by up to 1.2 eV, or about 50%), and in a sixth only one of them found a minimum with the molecule whole. So a lower structure is missed in a few per cent or more. In 25 cases, 1.3 to 2 times the area moved the energy by 0.02 eV on average (1%), and 0.19 at most. On ten metallic faces two more held layers moved CO's and O's energies by 0.06 eV on average (2%), and by 0.13 at most.", "adsorption_energy_eV": {"r²SCAN+rVV10": -1.88, "rev-vdW-DF2": -1.68, "vdW-DF2": -1.24}, "agreement": "The 3 functionals agree on the sign. They span 0.64 eV, or 34% of r²SCAN+rVV10's value.", "lower_product_from_another_start": {"about": "So in r²SCAN+rVV10 the whole adsorbate is at best metastable. The barrier to this wasn't calculated and may be high, and other products may lie lower.", "binding": "It is split into CF (bonded to the surface's Al and Ni) and F (bonded to the surface's Al). Within the adsorbate 1 C–F bond opened.", "energy_from_the_same_zero_eV": {"r²SCAN+rVV10": -3.45, "rev-vdW-DF2": -3.3, "vdW-DF2": -3.01}}, "in_r²SCAN+rVV10": {"geometry": {"about": "A bond here is a distance within 0.4 Å of the sum of two covalent radii, or 0.3 Å with H.", "binding": "Its C is bonded to 1 Ni of the surface.", "bonds_to_the_surface": {"adsorbate C (which had bonds to 2 F) to surface Ni": {"ang": [1.79], "bond_index_ICOBI": [0.64]}}, "height_of_its_lowest_C_over_the_outermost_Al_and_Ni_ang": 1.96, "its_most_changed_bonds_free_and_adsorbed_ang": {"C–F": [[1.305, 1.319], [1.305, 1.319]]}, "angles_free_and_adsorbed_deg": {"at its bonded C": [[104.5], [105.0]]}, "largest_move_in_the_slab_but_for_H_ang": {"Ni": 0.28}, "shortest_distance_to_its_periodic_images_ang": 8.4}, "parts_of_the_energy_eV": {"straining_the_slab": 0.27, "straining_the_adsorbate": 0.01, "joining_the_two_in_those_shapes": -2.16}, "rVV10's_term_within_the_whole_eV": -0.17, "bader_charges_e": {"net_on_the_adsorbate's_atoms": -0.25, "at_its_closest_bonds_before_and_after": {"adsorbate C (which had bonds to 2 F)": [1.37, 1.11], "surface Ni": [-1.81, -1.22]}}, "dipole_of_the_free_adsorbate_debye": 0.68, "work_function_clean_and_covered_eV": [4.87, 4.75], "d_band_centre_of_the_clean_site_from_the_fermi_level_eV": {"Ni": -1.65}, "vibrations": {"about": "Harmonic and unscaled. The slab is fixed but for atoms bonded to the adsorbate (unless 6.5 or more times as heavy as their partner), so some modes are partly the slab's. The zero-point change is with all of it fixed. The adsorbed list has only modes with over 12% of their kinetic energy on the adsorbate. Modes against the surface are rough, and those under 100 cm⁻¹ aren't listed.", "free_per_cm": [1214, 1086, 669], "adsorbed_per_cm": [1174, 1094, 674, 484, 379, 288, 142, 115], "change_of_zero_point_energy_on_adsorption_eV": 0.07}, "structure": {"about": "In Å, from the slab's nearest atom, with z along the outward normal.", "cell_ang": [[11.43, 0.0, 0.0], [-5.715, 8.082, 0.0], [0.0, 0.0, 23.0]], "adsorbate": ["C 0.00 0.00 1.79", "F 1.01 -0.26 2.59", "F -1.01 0.27 2.59"], "nearest_atoms_of_the_slab": ["Ni 0.00 0.00 0.00", "Al -1.45 -2.04 -0.11", "Al 1.45 2.04 -0.11", "Al 1.46 -2.05 -0.13", "Al -1.46 2.05 -0.13", "Ni -2.92 0.00 -0.30", "Ni 2.92 0.00 -0.30", "Al -1.42 0.00 -2.15", "Al 1.41 0.00 -2.15", "Ni 0.00 -2.00 -2.18"]}}, "as_the_other_functionals_relaxed_it": {"rev-vdW-DF2": {"lattice_longer_by_percent": 0.8, "bond_from_its_C_to_Ni_ang": 1.8}, "vdW-DF2": {"lattice_longer_by_percent": 2.8, "bond_from_its_C_to_Ni_ang": 1.83}}, "orbital_levels_from_the_vacuum_eV": {"about": "An empty level within 1.2 eV of the vacuum is left out.", "r²SCAN+rVV10": {"free_adsorbate": {"highest_filled": -7.59, "lowest_empty": -3.33}}}, "runs_below": "They are those on the slab with its adsorbate, and any that ran out of memory. The references' had like inputs, and are left out with their warnings. The first steps were stopped after six on purpose, which the DFT code can call a failure.", "run_times": ["relaxations with a learned potential, and not DFT (67 atoms): 28 s on one shared H100.", "search for poses with the learned potential PET-MAD-S 1.6.0 and D3 (67 atoms): 432 s on 16 vCPUs (AMD EPYC).", "r²SCAN+rVV10 first steps from several poses in the DFT code, 4 runs (67 atoms): 239 to 446 s each on 8 vCPUs (AMD EPYC).", "r²SCAN+rVV10 relaxation, 4 runs (67 atoms): 32 to 380 s each on 8 vCPUs (AMD EPYC, Intel Xeon).", "r²SCAN+rVV10 forces at displaced structures, for vibrations, in the DFT code, 2 runs (67 atoms): 1,125 to 2,068 s each on 8 vCPUs (AMD EPYC, Intel Xeon).", "r²SCAN+rVV10 single point, 4 runs (67 atoms): 256 to 346 s each on 8 vCPUs (AMD EPYC, Intel Xeon).", "rev-vdW-DF2 relaxation, 2 runs (67 atoms): 47 to 90 s each on 8 vCPUs (AMD EPYC).", "rev-vdW-DF2 single point, 2 runs (67 atoms): 55 to 79 s each on 8 vCPUs (AMD EPYC).", "vdW-DF2 relaxation, 2 runs (67 atoms): 120 to 190 s each on 8 vCPUs (AMD EPYC, Intel Xeon).", "vdW-DF2 single point, 2 runs (67 atoms): 55 to 93 s each on 8 vCPUs (AMD EPYC, Intel Xeon)."]}